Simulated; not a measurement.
{"formula": "GaTaO4", "space_group": "C2/m", "property": "effective masses", "method": {"name": "r²SCAN without spin–orbit coupling or phonons, as the bare bands' conductivity masses, averaged over each edge's carriers at 300 K", "program": "The DFT code and BoltzTraP2 26.3.1", "known_error": "We have no test on bands as narrow as its holes', whose masses depend strongly on the functional, and whose real carriers often hop as small polarons, while in our tests the electrons' masses of 12 semiconductors were 8% off HSE06's."}, "notes": ["A carrier's mass is the harmonic mean over directions.", "The distance to the next band is the least at one k-point, among the states within 0.1 eV of the edge.", "Values are capped at 50 mₑ. A heavier mass is only rough, and the interpolation's noise can make it far too light.", "Coordinates of k are in the reciprocal axes of the conventional cell.", "The remaining notes are on the crystal's structure and ground state.", "In a wide-gap oxide of Ti, V, Nb, Ta, Mo or W, the gap in r²SCAN is typically 0 to 15% below the measured edge of absorption, by our tests."], "caution": "Some of these results are doubtful; see the notes after them.", "values": {"electron_mass_mₑ": 1.8, "electron_masses_by_direction_mₑ": {"along b": 0.74, "at 25° from [101]": 3.3, "at 11° from [10−1]": "over 50"}, "electron_density_of_states_mass_mₑ": 4.8, "effective_density_of_conduction_states_at_300_K_per_cm3": 2.6e+20, "conduction_bottom_at": "zone-boundary point k = (0, 0, 0.5)", "distance_to_the_next_conduction_band_eV": 0.31, "hole_mass_mₑ": 3.6, "hole_masses_by_direction_mₑ": {"along b": 1.5, "at 21° from the normal to the ab plane": 10, "at 2° from [10−1]": 16}, "hole_density_of_states_mass_mₑ": 11, "effective_density_of_valence_states_at_300_K_per_cm3": 8.8e+20, "valence_top_at": "near k = (0.81, 0.48, −0.29)", "distance_to_the_next_valence_band_eV": 0.01}, "structure": {"cell": {"a": 12.488, "b": 3.803, "c": 6.599, "beta": 107.87}, "sites": [["Ga", "4i", 0.1964, 0, 0.3129], ["Ta", "4i", 0.1045, 0, 0.7286], ["O", "4i", 0.0548, 0, 0.3678], ["O", "4i", 0.1382, 0, 0.0154], ["O", "4i", 0.2583, 0, 0.6459], ["O", "4i", 0.3632, 0, 0.2989]], "relaxed_in": "r²SCAN", "starting_structure": "a calculated one from the Open Quantum Materials Database"}, "ground_state": {"method": "r²SCAN", "program": "dft", "energy_above_hull_meV_per_atom": 11, "magnetic_order": "none"}, "notes_on_the_results": {"notes": ["Electrons, whose edge lies at the zone-boundary point k = (0, 0, 0.5): 0.74 mₑ along b, 3.27 at 25° from [101] and 210 at 11° from [10−1], with a harmonic mean of 1.80. Their density-of-states mass, with all bands and valleys, is 4.80 mₑ. At the edge's own wavevector, the next band lies 0.47 eV higher. Among the states within 0.1 eV of the edge, that vertical distance falls to about 0.31 eV.", "HSE06 puts the conduction bottom near k = (0.33, 0, 0.33), so the electrons' masses may differ from these.", "The remaining notes are on the crystal's structure and ground state.", "The crystal lies 11 meV per atom above another structure of this formula, one built by analogy with a form of InTaO₄, in space group P2/c."]}, "run_times": {"this_property": ["r²SCAN single point with band energies, 5 runs (12 atoms, 72 k-points): from 8 s (bands at 109 k-points) to 12 s (bands at 293 k-points) on 16 vCPUs (AMD EPYC), summing to 47 s.", "r²SCAN single point with band energies (12 atoms, 72 k-points, bands at 2 k-points): 9 s on 4 vCPUs (AMD EPYC).", "BoltzTraP2, band interpolation and Boltzmann transport (12 atoms, 6 bands, 621 irreducible k-points): 12 s on 4 vCPUs (AMD EPYC).", "Together these used 14 vCPU-minutes."]}}